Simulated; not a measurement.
{"formula": "CrIr4CuGa2", "space_group": "P4/mmm", "property": "electric field gradients and quadrupole couplings", "method": {"name": "r²SCAN", "program": "dft", "known_error": "These runs use the DFT code's usual PAW data, as the ground state did."}, "notes": ["The gradients are for atoms at rest. Vzz is the tensor's principal value of largest size. A coupling is the size of eQVzz/h, for the isotope's tabulated quadrupole moment Q (Stone, IAEA, INDC(NDS)-0833, 2021). A site's number counts its element's sites in the structure's order.", "Spin–orbit coupling is left out, which can move the gradients at and beside Ir. In our tests it moved some heavy elements' by next to nothing, and Bi's in Bi₂Se₃ by over half.", "The remaining notes are on the crystal's structure and ground state.", "r²SCAN puts the magnetic metals Cr, Fe and Co too low in energy beside many of their compounds, so one that has been made can seem unstable, most of all where that element is among its competing phases.", "r²SCAN can give a metal moments that are too large, or that the real one lacks, and can choose the wrong order."], "caution": "Some of these results are doubtful; see the notes after them.", "structure": {"cell": {"a": 4.234, "c": 6.02}, "sites": [["Cr", "1a", 0, 0, 0], ["Ir", "4i", 0, 0.5, 0.2489], ["Cu", "1d", 0.5, 0.5, 0.5], ["Ga", "1b", 0, 0, 0.5], ["Ga", "1c", 0.5, 0.5, 0]], "relaxed_in": "r²SCAN", "starting_structure": "a calculated one from the Open Quantum Materials Database"}, "values": {"sites": {"Cr": {"Vzz_1e21_V_per_m2": 0.99, "asymmetry": 0.06, "isotope": "53Cr", "quadrupole_coupling_size_MHz": 3.58, "highest_NQR_line_MHz": 1.79}, "Ir": {"Vzz_1e21_V_per_m2": 5.2, "asymmetry": 0.77, "Vzz_axis": "at right angles to c", "isotope": "191Ir", "quadrupole_coupling_size_MHz": 103, "highest_NQR_line_MHz": 56.1}, "Cu": {"Vzz_1e21_V_per_m2": 0.7, "asymmetry": 0.07, "isotope": "63Cu", "quadrupole_coupling_size_MHz": 3.73, "highest_NQR_line_MHz": 1.86}, "Ga1": {"Vzz_1e21_V_per_m2": -0.68, "asymmetry": 0.15, "isotope": "69Ga", "quadrupole_coupling_size_MHz": 2.8, "highest_NQR_line_MHz": 1.41}, "Ga2": {"Vzz_1e21_V_per_m2": 0.56, "asymmetry": 0.25, "isotope": "69Ga", "quadrupole_coupling_size_MHz": 2.32, "highest_NQR_line_MHz": 1.17}}}, "ground_state": {"method": "r²SCAN", "program": "dft", "energy_above_hull_meV_per_atom": 16, "magnetic_order": "antiferromagnetic"}, "notes_on_the_results": {"notes": ["By Löwdin's projections in the DFT code, Ir's d orbitals hold 8.11 electrons, and dxy + dx²−y² − (dxz + dyz)/2 − dz² is +0.09, with z along the axis of Vzz. These counts move charge from anions to cations, so they compare only between sites with like neighbours, and to about 0.03 electron. A positive imbalance makes Vzz more positive, but uneven p orbitals, which aren't counted, often outweigh it.", "The gradient at Ir is less sure than the known error says.", "At Cr, Cu, Ga1 and Ga2, a coarser mesh of k-points may change the gradient by up to a quarter, or by 0.04 × 10²¹ V/m² where it is small.", "The gradients are those of the magnetic state, whose order, uneven filling of the orbitals or slight distortion can give a site a gradient or an asymmetry that the structure's symmetry forbids. Where it makes a site's atoms differ, the largest is given. Vzz runs from +4.91 to +5.20 at Ir. An NQR line leaves out the hyperfine field of that order, which would split it."]}, "run_times": {"this_property": ["r²SCAN single point with electric field gradients (16 atoms, 864 k-points, spin-polarised): 94 s on 16 vCPUs (Intel Xeon).", "r²SCAN single point with electric field gradients on a coarser k-mesh as a check (16 atoms, 384 k-points, spin-polarised): 60 s on 16 vCPUs (Intel Xeon).", "r²SCAN single point (16 atoms, 384 k-points, spin-polarised): 64 s on 16 vCPUs (Intel Xeon).", "Together these used 58 vCPU-minutes."]}}